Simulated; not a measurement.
{"formula": "Sr2CoScAsO3", "space_group": "P4/nmm", "property": "Raman spectrum", "method": {"name": "harmonic modes at Γ, from force constants by displacements in r²SCAN", "program": "The DFT code, with our own scripts for the modes and their symmetries", "known_error": "In our tests on 8 metals, half of 23 measured Raman lines were met within 2.1%, but three were 13 to 15% off."}, "notes": ["Only a few kinds of bond are examined in naming a mode's motion, so it may also stretch others.", "The lines' areas aren't calculated.", "Scattering by magnons is left out.", "The k-points can move a metal's low modes far: in our tests a denser mesh raised one by half in one metal, and made a large imaginary one real in another.", "The remaining notes are on the crystal's structure and ground state.", "Without a U, r²SCAN can turn an insulating oxide or halide with moments into a metal.", "r²SCAN can give a metal moments that are too large, or that the real one lacks, and can choose the wrong order."], "caution": "Some of these results are doubtful; see the notes after them.", "structure": {"origin_choice": 2, "cell": {"a": 4.047, "c": 15.478}, "sites": [["Sr", "2c", 0.25, 0.25, 0.1821], ["Sr", "2c", 0.25, 0.25, 0.4124], ["Co", "2a", 0.75, 0.25, 0], ["Sc", "2c", 0.25, 0.25, 0.6957], ["As", "2c", 0.25, 0.25, 0.9258], ["O", "2c", 0.25, 0.25, 0.5679], ["O", "4f", 0.75, 0.25, 0.2827]], "relaxed_in": "r²SCAN", "starting_structure": "a calculated one from the Open Quantum Materials Database"}, "values": {"lines_allowed_by_symmetry": 16, "strongest_line_cm-1": null, "strongest_line_percent_of_area": null, "strongest_line_efficiency_1e-9_per_cm_per_sr": null, "total_efficiency_1e-9_per_cm_per_sr": null, "lines": [{"frequency_cm-1": 62, "symmetry": "Eg", "kinetic_energy_and_motion": "Sr 79%"}, {"frequency_cm-1": 83, "symmetry": "Eg", "kinetic_energy_and_motion": "Sr 69%, O 21%"}, {"frequency_cm-1": 123, "symmetry": "A1g", "kinetic_energy_and_motion": "Sr 63%, O 18%, Sc 16%"}, {"frequency_cm-1": 127, "symmetry": "Eg", "kinetic_energy_and_motion": "As 51%, Co 43%"}, {"frequency_cm-1": 167, "symmetry": "Eg", "kinetic_energy_and_motion": "O 47%, Sr 36%, Sc 17%"}, {"frequency_cm-1": 182, "symmetry": "A1g", "kinetic_energy_and_motion": "Sr 84%"}, {"frequency_cm-1": 205, "symmetry": "B1g", "kinetic_energy_and_motion": "Co 97%"}, {"frequency_cm-1": 207, "symmetry": "A1g", "kinetic_energy_and_motion": "As 80%"}, {"frequency_cm-1": 227, "symmetry": "A1g", "kinetic_energy_and_motion": "Sr 43%, Sc 30%, As 17%"}, {"frequency_cm-1": 235, "symmetry": "B1g", "kinetic_energy_and_motion": "O 97%"}, {"frequency_cm-1": 239, "symmetry": "Eg", "kinetic_energy_and_motion": "O 73%"}, {"frequency_cm-1": 264, "symmetry": "Eg", "kinetic_energy_and_motion": "Co 55%, As 45%"}, {"frequency_cm-1": 325, "symmetry": "Eg", "kinetic_energy_and_motion": "O 60%, Sc 38%"}, {"frequency_cm-1": 447, "symmetry": "A1g", "kinetic_energy_and_motion": "O 86%"}, {"frequency_cm-1": 555, "symmetry": "Eg", "kinetic_energy_and_motion": "O 89%; stretches Sc–O"}, {"frequency_cm-1": 653, "symmetry": "A1g", "kinetic_energy_and_motion": "O 79%, Sc 21%; stretches Sc–O"}], "optical_modes_by_where_symmetry_allows_them": {"Raman": "6A1g + 2B1g + 8Eg", "infrared": "6A2u + 7Eu", "neither Raman nor infrared": "B2u"}}, "ground_state": {"method": "r²SCAN", "program": "dft", "energy_above_hull_meV_per_atom": 0, "magnetic_order": "ferromagnetic", "kind_of_order_is_decided_in_this_method": false}, "notes_on_the_results": {"notes": ["In r²SCAN the crystal has no gap, so any laser would be in resonance.", "Its harmonic spectrum, by frozen waves, has a mode of 44i cm⁻¹ at M, so the crystal may distort at 0 K, and all of this is for the undistorted structure. r²SCAN can invent an imaginary mode in a magnetic metal: in our test it gave a stable ferromagnet (hcp Co) a large one, in two programs.", "The remaining notes are on the crystal's structure and ground state.", "The magnetic order is undecided, since the lowest states are too close to rank with confidence."]}, "run_times": {"this_property": ["r²SCAN finite-difference Γ-point phonons with their ground state (16 atoms, 392 k-points, spin-polarised): 20 min on 16 vCPUs (AMD EPYC)."]}}